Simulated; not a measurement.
{"formula": "Sc8RuAg2", "space_group": "C2/m", "property": "orbital make-up of the electronic states", "method": {"name": "r²SCAN, with Löwdin's projections of the states", "program": "our DFT code", "known_error": "In our tests on 61 crystals, our DFT code and VASP agreed within 0.05 eV on a centre and 1 point on a share nine times in ten, but another choice of orbitals often changes a share by 10 to 60% of itself, and typically moves a centre by 0.1 eV, or by 0.3 for an early metal's d and 0.7 for a metal's p."}, "notes": ["Our DFT code projects the states on free atoms' orbitals, made orthogonal by Löwdin's method, and our own script averages over energy, so counts and shares are approximate.", "A shell's centre is the mean energy of the middle 80% of its filled states, over all its element's atoms, and its marks are the means around their 10% and 90% points. Its count includes its share of the bonds, so a formally empty shell has one too.", "Energies are from the Fermi level, and states are counted down to −12 eV, or −17 for Sc 3d. A shell may have gaps between its marks, so its centre is a mean and needn't be a level. Weight in a distant band can pull a mark far out, and the centre too.", "Densities of states are of both spins, and are converged to about 5%, except beside narrow peaks and in dips. Those at the Fermi level are averaged over about 0.1 eV, so beside a steep edge they take in its tail.", "The rest of the states lies in shells that aren't named, such as most elements' outer s, or in no orbital, as between the atoms. Most metals' empty p shells aren't projected on, so their neighbours' counts and shares take in part of that weight.", "The d shell of Sc is wide enough to take in part of the neighbours' states, so its weight in the filled states and at the Fermi level can be too high."], "structure": {"cell": {"a": 15.951, "b": 4.894, "c": 6.43, "beta": 109.82}, "sites": [["Sc", "4i", 0.0951, 0, 0.4299], ["Sc", "4i", 0.1605, 0, 0.9597], ["Sc", "4i", 0.307, 0, 0.7136], ["Sc", "4i", 0.4741, 0, 0.2062], ["Ru", "2a", 0, 0, 0], ["Ag", "4i", 0.3183, 0, 0.3023]], "relaxed_in": "r²SCAN", "starting_structure": "a calculated one from the Alexandria database"}, "values": {"filled_shells": {"Sc 3d": {"electrons_per_atom": 1.9, "centre_eV": -1.25, "lower_mark_eV": -3.4, "upper_mark_eV": -0.2}, "Ru 4d": {"electrons_per_atom": 7.5, "centre_eV": -2.32, "lower_mark_eV": -2.8, "upper_mark_eV": -1.6}, "Ag 4d": {"electrons_per_atom": 9.7, "centre_eV": -5.4, "lower_mark_eV": -5.5, "upper_mark_eV": -5.3}}, "states_at_the_fermi_level_per_eV_per_atom": 0.36, "mean_states_per_eV_per_atom_in_ranges_from_the_fermi_level": {"−1.5 to 0 eV": 0.79, "−0.3 to 0 eV": 0.85, "0 to 0.3 eV": 0.49, "0 to 1.5 eV": 1.26}, "shares_at_the_fermi_level_percent": {"Sc 3d": 74, "Ru 4d": 2, "Ag 4d": 1, "the rest": 23}, "states_at_the_fermi_level_per_eV_per_atom_of_its_element": {"Sc 3d": 0.37, "Ru 4d": 0.081, "Ag 4d": 0.027}}, "ground_state": {"method": "r²SCAN", "program": "our DFT code", "energy_above_hull_meV_per_atom": 23, "magnetic_order": "none"}, "notes_on_the_results": {"notes": ["Within 1.5 eV of the Fermi level the density of states, per eV and atom and averaged over about 0.1 eV, is highest (1.79) at +1.30 eV. Within 1.5 eV of the Fermi level it is lowest (0.36) at +0.05 eV."]}, "run_times": {"this_property": ["Our DFT code, r²SCAN single point with density of states (11 atoms, 384 k-points, 2,156-point k-mesh for the density of states): 63 s on 16 vCPUs (AMD EPYC)."]}}